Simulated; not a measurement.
{"formula": "KGaSnSe4", "space_group": "I222", "property": "relaxed structure and ground state", "method": {"name": "r²SCAN+D3", "program": "dft", "in_general": "The crystal is relaxed with density functional theory in a plane-wave PAW code, using r²SCAN+D3, with spin. That is r²SCAN, a meta-GGA functional, with the D3(BJ) correction for dispersion forces. DFT starts from a learned potential's guess (PET-MAD or PET-OMat) where that lies near the starting structure, and from the starting structure too where the guess goes far. A few collinear magnetic orders are tried wherever a moment survives, and the relaxation keeps the starting symmetry unless such an order lowers it. All this is at 0 K, for perfectly ordered crystals, without zero-point energy, spin–orbit coupling or a Hubbard U. D3 adds an attraction between pairs of atoms, whose strength goes by their elements and their numbers of neighbours. It is used with Becke–Johnson damping and without its three-body term. D4 has one, but its pair terms differ too, since they depend on charges and have other fitted numbers. In the binding between layers, chains or molecules, that difference outweighed the triples in about half of 38 crystals that we compared. For some elements the pairs' strength can change abruptly with the number of neighbours, which put steps of up to 75 meV per atom in the energies of their measured crystals as we scaled the cells. Such steps turned up with Cr, Mn, Fe, Co, Ni, Ge, Mo, Tc, Ru, Pd, In, Sn, W, Re, Tl and Pb, though seldom with some of them.", "caveats": ["The real crystal is tetragonal, of the TlSe type, with Ga and Sn mixed on one site and half its K sites empty. This is an ordered model of it, in I222."]}, "notes": ["The dispersion term of r²SCAN+D3 can change abruptly with an atom's number of neighbours. As we scaled measured crystals' cells, this put steps of up to 6 meV per atom in the energies of some with Sn. We didn't check this crystal or its elements' references for such a step. One could make its cell and energy wrong."], "structure": {"cell": {"a": 6.433, "b": 8.133, "c": 8.136}, "sites": [["K", "2a", 0, 0, 0], ["Ga", "2c", 0, 0, 0.5], ["Sn", "2d", 0, 0.5, 0], ["Se", "8k", 0.2368, 0.1671, 0.6616]], "relaxed_in": "r²SCAN+D3", "starting_structure": "a guess, made by ordering the partly filled sites of an entry of the Crystallography Open Database", "before_relaxation": {"space_group": "I222", "cell": {"a": 6.403, "b": 8.186, "c": 8.186}, "sites": [["K", "2a", 0, 0, 0], ["Ga", "2c", 0, 0, 0.5], ["Sn", "2d", 0, 0.5, 0], ["Se", "8k", 0.235, 0.1625, 0.6625]]}}, "values": {"volume_Å3_per_atom": 30.41, "density_g_per_cm3": 4.24, "formation_energy_eV_per_atom": -0.836, "band_gap_eV": 2.02, "least_direct_gap_eV": 2.02, "magnetic_order": "none"}, "notes_on_the_results": {"notes": ["Relaxed KGaSnSe₄: space group I222, 7 atoms in the primitive cell, 30.41 Å³ per atom, 4.24 g/cm³", "Neighbours: K has 8 Se (4 at 3.43 and 4 at 3.45 Å). Ga has 4 Se at 2.43 Å [GaSe₄ tetrahedron, angles 102 to 114°]. Sn has 4 Se at 2.54 Å [SnSe₄ tetrahedron, angles 96 to 118°]. Se has 1 Ga at 2.43 Å, 1 Sn at 2.54 Å (Ga–Se–Sn 81°) and 2 K at 3.43 and 3.45 Å. The shortest Ga–Sn distance is 3.22 Å.", "Formation energy: −0.836 eV per atom, from bcc K (space group Im-3m), α-Ga (space group Cmce), grey Sn (space group Fd-3m) and trigonal Se (space group P3_121).", "Magnetism: no moments survive from a start with parallel spins.", "Band gap (r²SCAN+D3): 2.02 eV, direct, at the zone-boundary point k = (0, 0, 1). Here k is in the reciprocal axes of the conventional cell."]}, "run_times": {"this_calculation": ["The learned potential PET-MAD, first guess at the structure, which DFT may not use (7 atoms): 12 s on 4 vCPUs (AMD EPYC).", "r²SCAN+D3 single point, 2 runs (7 atoms): 10 s (45 k-points, spin-polarised) and 11 s (192 k-points) on 4 vCPUs (AMD EPYC).", "r²SCAN+D3 relaxation (7 atoms, 45 k-points, 6 steps): 16 s on 4 vCPUs (AMD EPYC).", "r²SCAN+D3 single point with band energies, 2 runs (7 atoms, 45 k-points): 8 s (bands at 14 k-points) and 12 s (bands at 51 k-points) on 4 vCPUs (AMD EPYC).", "s-dftd3, D3 dispersion energies at several volumes (7 atoms): 1 s on 4 vCPUs (AMD EPYC).", "Together these used 4.7 vCPU-minutes."]}}